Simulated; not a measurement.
{"formula": "Rb2ScPuSe4", "space_group": "P2/m", "property": "orbital make-up of the electronic states", "method": {"name": "r²SCAN+rVV10, with Löwdin's projections of the states", "program": "our DFT code", "known_error": "In our tests on 61 crystals, our DFT code and VASP agreed within 0.05 eV on a centre and 1 point on a share nine times in ten, but another choice of orbitals often changes a share by 10 to 60% of itself, and typically moves a centre by 0.1 eV, or by 0.3 for an early metal's d and 0.7 for a metal's p."}, "notes": ["Our DFT code projects the states on free atoms' orbitals, made orthogonal by Löwdin's method, and our own script averages over energy, so counts and shares are approximate.", "A shell's centre is the mean energy of the middle 80% of its filled states, over all its element's atoms, and its marks are the means around their 10% and 90% points. Its count includes its share of the bonds, so a formally empty shell has one too.", "Energies are from the valence-band top, and states are counted down to −12 eV, or −17 for Rb 4p, Sc 3d, Pu 6d and Se 4p. A shell may have gaps between its marks, so its centre is a mean and needn't be a level. Weight in a distant band can pull a mark far out, and the centre too.", "In reality the 5f states of Pu are much changed by spin–orbit coupling and by correlation, which are left out, so their figures are only a rough guide.", "The shares of the highest filled and the lowest empty state are means over any states that are degenerate with them. Those within 0.3 eV can differ, since a flatter band nearby can outweigh that state.", "The rest of the states lies in shells that aren't named, such as most elements' outer s, or in no orbital, as between the atoms. Most metals' empty p shells aren't projected on, so their neighbours' counts and shares take in part of that weight.", "The d shells of Sc and Pu are wide enough to take in part of the neighbours' states, so their weight in the filled states can be too high.", "These states are calculated without spin–orbit coupling, which would split Rb 4p and Se 4p.", "The remaining notes are on the crystal's structure and ground state.", "A partly filled 5f shell has several states in r²SCAN, and a calculation can end in one that is up to 0.1 eV per atom above the lowest, with another gap and another ranking of the magnetic orders.", "r²SCAN puts the filled 5f levels of plutonium too high and the empty ones too low, so the real gap may be much wider than r²SCAN's.", "r²SCAN+rVV10 can choose the wrong magnetic order, or give one to a crystal that really has none."], "caution": "The crystal's structure or ground state is in some doubt; see the notes after the results.", "values": {"filled_shells": {"Rb 4p": {"electrons_per_atom": 6.0, "centre_eV": -11.79, "lower_mark_eV": -12.4, "upper_mark_eV": -11.5}, "Sc 3d": {"electrons_per_atom": 1.5, "centre_eV": null, "lower_mark_eV": null, "upper_mark_eV": -2.0}, "Pu 6d": {"electrons_per_atom": 2.1, "centre_eV": null, "lower_mark_eV": null, "upper_mark_eV": -2.2}, "Pu 5f": {"electrons_per_atom": 5.3, "centre_eV": -0.87, "lower_mark_eV": -2.2, "upper_mark_eV": -0.3}, "Se 4p": {"electrons_per_atom": 4.8, "centre_eV": -2.75, "lower_mark_eV": -3.9, "upper_mark_eV": -1.7}}, "shares_within_0.3_eV_of_the_valence_band_top_percent": {"Pu 5f": 79, "Se 4p": 18, "Sc 3d": 1, "Pu 6d": 1, "the rest": 1}, "shares_within_0.3_eV_of_the_conduction_band_bottom_percent": {"Pu 5f": 87, "Sc 3d": 5, "Se 4p": 5, "Pu 6d": 1, "the rest": 2}, "shares_of_the_highest_filled_state_percent": {"Se 4p": 51, "Pu 5f": 48, "the rest": 1}, "shares_of_the_lowest_empty_state_percent": {"Pu 5f": 98, "the rest": 1}, "other_spins_edge_below_the_valence_band_top_eV": 1.24, "other_spins_edge_above_the_conduction_band_bottom_eV": 0.42, "top_and_bottom_have_opposite_spins": false}, "structure": {"cell": {"a": 7.197, "b": 4.175, "c": 8.204, "beta": 106.93}, "sites": [["Rb", "1a", 0, 0, 0], ["Rb", "1e", 0.5, 0.5, 0], ["Sc", "1f", 0, 0.5, 0.5], ["Pu", "1g", 0.5, 0, 0.5], ["Se", "2m", 0.216, 0, 0.6902], ["Se", "2n", 0.2516, 0.5, 0.3039]], "relaxed_in": "r²SCAN+rVV10", "starting_structure": "a calculated one from the Alexandria database"}, "ground_state": {"method": "r²SCAN+rVV10", "program": "our DFT code", "energy_above_hull_meV_per_atom": 17, "magnetic_order": "ferromagnetic"}, "notes_on_the_results": {"notes": ["Part of Sc 3d lies far down, among the s bands, which pull its lower mark down to −8.0 eV, and can pull its centre too, which comes out at −2.93 eV, so neither is given as a value.", "Part of Pu 6d lies far down, among the s bands, which pull its lower mark down to −13.0 eV, and can pull its centre too, which comes out at −4.88 eV, so neither is given as a value.", "The highest energy at which Rb 4p holds most of the states is −11.22 eV, and the next band begins 6.60 eV above that.", "The remaining notes are on the crystal's structure and ground state.", "The ground state's moments on plutonium are the spins alone, without the orbital moments that spin–orbit coupling brings. The real moments on plutonium, and their order, may be quite different, or they may vanish.", "The gap depends on the magnetic order: on the k-points of the final runs in r²SCAN+rVV10, an order with opposed spins at +1.6 meV per Pu has a gap about 0.4 eV wider than the given order's."]}, "run_times": {"this_property": ["Our DFT code, r²SCAN+rVV10 single point with density of states (8 atoms, 140 k-points, 728-point k-mesh for the density of states, spin-polarised): 87 s on 16 vCPUs (Intel Xeon)."]}}